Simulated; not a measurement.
{"formula": "Ga2SiS", "space_group": "I-42d", "property": "effective masses", "method": {"name": "r²SCAN without spin–orbit coupling or phonons, as the bare bands' conductivity masses, averaged over each edge's carriers at 300 K", "program": "The DFT code and BoltzTraP2 26.3.1", "known_error": "Our tests don't cover masses that fail their checks, or that are from a gap under 0.1 eV."}, "notes": ["Carrier masses, by BoltzTraP2 on the DFT code's bands in r²SCAN without spin–orbit coupling, whose gap is 1.70 eV. They are averaged over the carriers in all of a band edge's valleys at 300 K, with one relaxation time. Below, k is in the reciprocal axes of the conventional cell. The figures in these notes are only a guide, and aren't given as values.", "The remaining notes are on the crystal's structure and ground state.", "The gap in r²SCAN is typically 20 to 30% too narrow, by our tests."], "caution": "Some of these results are doubtful; see the notes after them.", "values": {"electron_mass_mₑ": null, "hole_mass_mₑ": null}, "structure": {"cell": {"a": 5.536, "c": 11.236}, "sites": [["Ga", "8d", 0.2392, 0.25, 0.125], ["Si", "4a", 0, 0, 0], ["S", "4b", 0, 0, 0.5]], "relaxed_in": "r²SCAN", "starting_structure": "a calculated one from the Alexandria database"}, "ground_state": {"method": "r²SCAN", "program": "dft", "energy_above_hull_meV_per_atom": 51, "magnetic_order": "none"}, "notes_on_the_results": {"notes": ["Electrons, whose edge lies at the zone-boundary point k = (0.5, 0.5, 0): 0.39 mₑ in the ab plane and 0.29 along c, with a harmonic mean of 0.35. Their density-of-states mass, with all bands and valleys, is 0.92 mₑ. At the edge's own wavevector, the next band lies 0.09 eV higher. Among the states within 0.1 eV of the edge, that vertical distance falls to zero.", "Holes, whose edge lies at Γ: 0.68 mₑ in the ab plane and 0.80 along c, with a harmonic mean of 0.71. Their density-of-states mass, with all bands and valleys, is 2.88 mₑ. At the edge's own wavevector, the next band lies 0.04 eV lower. Among the states within 0.1 eV of the edge, that vertical distance falls to zero.", "The interpolation failed our checks on a uniform k-mesh of 288 points, so these masses are from one of 2,304, with any finer points near the band edges.", "These masses aren't settled, since they fail our usual checks: an interpolated band edge lies 23 meV from the calculated one."]}, "run_times": {"this_property": ["r²SCAN single point with band energies, 5 runs (8 atoms, 75 k-points): from 5 s (bands at 2 k-points) to 14 s (bands at 89 k-points) on 4 vCPUs (AMD EPYC), summing to 42 s.", "r²SCAN single point with band energies, 22 runs (8 atoms, 75 k-points): from 10 s (bands at 254 k-points) to 58 s (bands at 1,986 k-points) on 16 vCPUs (AMD EPYC), summing to 10 min.", "BoltzTraP2, band interpolation and Boltzmann transport (8 atoms, 7 bands, 714 irreducible k-points): 18 s on 4 vCPUs (AMD EPYC).", "BoltzTraP2, band interpolation and Boltzmann transport, 2 runs (8 atoms, 7 bands): 2.0 min (2,023 irreducible k-points) and 16 min (5,590 irreducible k-points) on 32 vCPUs (AMD EPYC).", "Together these used 12 vCPU-hours."]}}